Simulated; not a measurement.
{"formula": "FeZr2S4", "space_group": "Cm", "property": "magnetic ground state among collinear orders", "method": {"name": "r²SCAN", "program": "dft", "known_error": "On insulators without a U in our tests, it told rightly whether a magnet has a net moment or is an antiferromagnet in 124 of 135, missed measured ordered moments by 0.4 μB on average, and gave an order to 9 of 22 that really have none. Its competing phases and elements may have used one too. Put on one zero, their energies agreed within 0.13 meV per atom in nine of ten, but about one magnetic run in fifty ended in another state."}, "notes": ["The moments are spins alone, and a site's is that within a sphere whose radius is about 0.4 of its atom's shortest bond.", "A label such as Zr1 counts that element's sites, in the structure's order.", "r²SCAN's large moments can open a gap in a chalcogenide or pnictide of Fe, Co or Ni that is really a metal, as FeSe is, though a real gap may also be over twice as wide.", "r²SCAN puts the magnetic metals Cr, Fe and Co too low in energy beside many of their compounds, so this crystal's energy above the hull may be too high."], "caution": "Some of these results are doubtful; see the notes after them.", "structure": {"cell": {"a": 13.494, "b": 3.693, "c": 6.325, "beta": 117.74}, "sites": [["Fe", "2a", 0, 0, 0], ["Zr", "2a", 0.1819, 0, 0.859], ["Zr", "2a", 0.6765, 0, 0.3302], ["S", "2a", 0.0573, 0, 0.3978], ["S", "2a", 0.3055, 0, 0.3041], ["S", "2a", 0.5501, 0, 0.8729], ["S", "2a", 0.8042, 0, 0.804]], "relaxed_in": "r²SCAN", "starting_structure": "a calculated one from the Materials Project"}, "values": {"magnetic_order": "antiferromagnetic", "kind_of_order_is_decided_in_this_method": true, "net_moment_μB_per_formula_unit": 0.0, "site_moments_μB": {"Fe": [2.55, -2.55], "Zr1": [0.06, -0.06]}, "list_of_orders": [{"order": "the ground state's order (spins opposed in all of the Fe–Fe pairs at 3.70 Å and none at 6.33 Å)", "energy_meV_per_magnetic_atom": -15.6}, {"order": "spins opposed in all of the Fe–Fe pairs at 3.70 Å and half at 6.33 Å", "energy_meV_per_magnetic_atom": -14.0}, {"order": "spins opposed in half of the Fe–Fe pairs at 3.70 Å and none at 6.33 Å", "energy_meV_per_magnetic_atom": -13.3}, {"order": "spins opposed in half of the Fe–Fe pairs at 3.70 Å and half at 6.33 Å", "energy_meV_per_magnetic_atom": -12.0}, {"order": "parallel spins", "energy_meV_per_magnetic_atom": 0}]}, "ground_state": {"method": "r²SCAN", "program": "dft", "energy_above_hull_meV_per_atom": 25}, "notes_on_the_results": {"notes": ["By their coarse meshes of k-points, the list's energies can be several meV off.", "Learned potentials relaxed some other structures of this formula and put them higher, and DFT didn't calculate them, so one may still be lower.", "Spins are opposed in all of the Fe–Fe pairs at 3.69 Å. The spins form alternating (110) layers, 3.5 Å apart.", "This is the lowest state found from ten collinear starts. The list's distances and energies, per Fe, are from rougher runs with fewer k-points, on the structure relaxed from parallel spins. With the two compared states relaxed and with the full k-points, this state lies 17.5 meV per Fe below parallel spins. The list leaves out further states, from −11.6 up. In the list, the state at 0 is a metal.", "By our own fit to the orders' energies, the couplings compete. So a non-collinear order, which this search leaves out, is likely to be lower."]}}